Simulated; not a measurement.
{"formula": "CaZrO3", "space_group": "R-3", "property": "relaxed structure and formation energy", "method": {"name": "r²SCAN", "program": "dft", "known_error": "On oxides and halides in our tests, it missed measured formation enthalpies by 0.07 eV per atom and volumes by 1% on average. Its competing phases and elements may have used any of our builds. Put on one zero, their energies agreed within 0.13 meV per atom in nine of ten, but about one magnetic run in fifty ended in another state."}, "notes": ["A learned potential took the relaxation's first steps, and DFT finished it. No distortion of lower symmetry was looked for, except any that an order of spins or orbitals brings, so the crystal may be unstable against one.", "The hull is built from a list of measured and predicted phases of these elements, in the same method. Most of those were relaxed by a learned potential and then loosely by DFT, which in a few left the potential's cell as it was.", "In our tests the cohesive energies of 22 transition metals missed by 0.4 eV per atom on average, and a compound carries its elements' errors in proportion.", "The formation energy is relative to fcc Ca, ω-Zr (lower in r²SCAN than its usual form) and O₂ molecules.", "The gap in r²SCAN is typically 20 to 30% too narrow, by our tests."], "values": {"formation_energy_eV_per_atom": -3.577, "energy_above_hull_meV_per_atom": 17, "cohesive_energy_eV_per_atom": 6.84, "band_gap_eV": 5.39, "gap_is_direct": false, "least_direct_gap_eV": 5.43, "density_g_per_cm3": 4.36, "volume_Å3_per_atom": 13.66, "magnetic_order": "none", "dimensions_of_bonding": 3, "is_polar": false, "nearest_neighbours_Å": {"Zr–O": 2.05, "Ca–O": 2.32}, "neighbours": {"Ca": "6 O (3 at 2.32 and 3 at 2.43 Å) [CaO₆ octahedron, angles 72 to 105°]", "Zr": "6 O (3 at 2.05 and 3 at 2.19 Å) [ZrO₆ octahedron, angles 79 to 102°]", "O": "2 Zr at 2.05 and 2.19 Å and 2 Ca at 2.32 and 2.43 Å"}, "shortest_distances_of_other_pairs_Å": {"Ca–Zr": 3.23, "Zr–Zr": 3.27, "Ca–Ca": 3.33}, "lowest_mixture_of_other_formulas": [{"formula": "Ca2ZrO4", "space_group": "Pbam", "share_of_atoms": 0.583, "formation_energy_eV_per_atom": -3.494, "structure_is_by_analogy": true}, {"formula": "Ca2Zr7O16", "space_group": "R-3", "share_of_atoms": 0.417, "formation_energy_eV_per_atom": -3.687, "structure_is_by_analogy": true}], "energy_above_that_mixture_meV_per_atom": -3}, "measured": ["Measured on CaZrO3 (perovskite type, Pnma): density 4.621 g/cm³ (X-ray cell volume).", "Measured on CaZrO3 (Pnma): formation enthalpy -3.6591 eV/atom (298 K).", "Measured on CaZrO3 (Pnma): formation enthalpy -1766.9 kJ/mol (298 K).", "Measured on CaZrO3 (Pnma): formation enthalpy -1767 kJ/mol (298 K, Kubaschewski's thermochemical tables).", "Measured on CaZrO3 (Pm-3m): volume 12.99 Å³/atom (diffraction)."], "structure": {"cell": {"a": 5.58, "c": 15.2}, "sites": [["Ca", "6c", 0, 0, 0.1387], ["Zr", "6c", 0, 0, 0.3514], ["O", "18f", 0.0214, 0.3903, 0.923]], "relaxed_in": "r²SCAN", "before_relaxation": {"source": "a calculated one from the Open Quantum Materials Database", "space_group": "R-3", "cell": {"a": 5.587, "c": 15.194}, "sites": [["Ca", "6c", 0, 0, 0.1388], ["Zr", "6c", 0, 0, 0.3518], ["O", "18f", 0.0227, 0.3891, 0.9221]]}}, "notes_on_the_results": {"notes": ["Through its 6 O, Ca shares a face with 1 Zr, edges with 3 Ca, and corners with 9 Zr. Through its 6 O, Zr shares a face with 1 Ca, edges with 3 Zr, and corners with 9 Ca.", "The crystal lies 17 meV per atom above another structure of this formula, a measured one (COD 1532747) in space group Pnma. That structure has a formation energy of −3.595 eV per atom and 12.9 Å³ per atom, and is listed with 20 atoms in its primitive cell. On its own mesh of k-points, that structure's gap is 4.6 eV in r²SCAN.", "No moments survive from a start with parallel spins.", "The band gap is indirect, from a point near k = (0.01, 0.39, 0.62) to a point near k = (0.58, −0.19, 0.11). The least direct gap lies at a point near k = (0.17, 0.39, 0.11). Here k is in the reciprocal axes of the conventional cell."]}, "run_times": {"relaxation_and_ground_state": ["The learned potential PET-MAD, first guess at the structure, which DFT may not use (10 atoms): 17 s on 4 vCPUs (AMD EPYC).", "r²SCAN single point, 2 runs (10 atoms): 9 s (4×4×4 k-mesh, spin-polarised) and 11 s (320 k-points) on 4 vCPUs (AMD EPYC).", "r²SCAN relaxation (10 atoms, 4×4×4 k-mesh, 5 steps): 10 s on 4 vCPUs (AMD EPYC).", "r²SCAN single point with band energies, 3 runs (10 atoms, 4×4×4 k-mesh): from 6 s (bands at 19 k-points) to 11 s (bands at 90 k-points) on 4 vCPUs (AMD EPYC), summing to 24 s.", "Together these used 4.7 vCPU-minutes."]}}